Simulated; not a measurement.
{"material": "amorphous As₄₅Te₅₅", "family": "infrared chalcogenide glasses", "design": {"base": "Te", "second": "As", "second_percent": 45, "third": null, "third_percent": 0, "fourth": null, "fourth_percent": 0}, "nominal_atomic_percent": {"As": 45.0, "Te": 55.0}, "method": "One cell of this glass. A learned potential (a NEP) made a melt of about 100 atoms at 1400 K. The DFT code then cooled it on r²SCAN+rVV10's own forces, from 1200 to 300 K at 14 K/ps under 0.3 GPa, at Γ, with large-core PAW datasets, a cutoff of 300 eV, a smearing of 0.15 eV, steps of 12 fs and a loose convergence of the electrons. It then relaxed the atoms and the volume at 0 K, with its usual datasets. One cell's values scatter about the glass's. The load was chosen to bring six trial glasses near their measured densities when a learned potential cooled them. So fast a quench leaves more disorder than a real glass has, and the composition may really crystallise or unmix. The DFT code calculated the cells in r²SCAN+rVV10 at Γ, without spin. A cell counts as relaxed if no force is over 0.15 eV/Å. A learned potential proposes how the ions follow a strain or a field, and directions in which it slides are pinned. That can leave one cell's modulus a fifth too high. The moduli are Voigt's averages, an upper bound. Neighbours are counted within 0.4 Å of the sum of their covalent radii but not across four-membered rings, and their means are over the atoms. The mean bond length averages each kind of bond's median. The formation energy is from the elements' crystals, in the same build and at the same cutoff but on their own k-meshes, with no correction. The electrons' responses are plain r²SCAN's. ε∞ and the Born charges are by perturbation theory, on a shifted 2×2×2 mesh. The spectrum is the DFT code's, of independent electrons on a 2×2×2 mesh, with the empty bands raised by HSE06's shift. Tauc's line is fitted where α is 100,000 to 400,000 per cm. The index is at 1550 nm, from that spectrum alone. The index leaves out the defects' absorption, below the Tauc gap or under 0.25 eV in r²SCAN. From that cut up to the foot of the range of Tauc's fit, or to 0.2 eV above the cut if that is higher, ε₂ is capped by a curve of Tauc's form, (1 − cut/E)², which is scaled to meet the spectrum there, so that ε₂ falls to zero with no step. That shape is a choice. The cut, and the share of ε₂ that the cap keeps, are the whole glass's. A nearly gapless cell's index can be a fifth from the others'. The gap between a cell's HSE06 levels is left out where its gap at Γ in r²SCAN+rVV10 is under 0.25 eV, as such a cell may have a lower state with spin.", "check_against_measurements": "None of these values has been checked against measurements.", "atoms_in_the_cell": {"As": 44, "Te": 54}, "density_g_per_cm3": 5.347, "youngs_modulus_gpa": null, "mean_coordination": 2.51, "mean_bond_length_angstrom": 2.643, "formation_energy_ev_per_atom": 0.112, "refractive_index": 4.075, "tauc_gap_ev": 0.846, "bulk_modulus_gpa": null, "shear_modulus_gpa": null, "hse06_gap_between_levels_at_gamma_ev": null, "failures": ["It gave no response to a field. Its gap in r²SCAN is under 0.25 eV, at Γ or on a 2×2×2 mesh, which is too narrow for a response to a field."], "structure_relaxed_by_dft": {"cubic_cell_side_angstrom": 14.68, "positions_angstrom": {"As": [[1.719, 11.458, 14.254], [11.033, 9.237, 0.39], [12.538, 13.978, 8.01], [9.562, 1.872, 8.72], [4.035, 7.052, 11.408], [4.508, 1.133, 2.994], [7.382, 0.011, 5.074], [11.986, 4.264, 0.688], [9.718, 1.978, 0.399], [1.117, 5.99, 9.831], [0.765, 1.041, 8.207], [1.557, 10.051, 2.99], [0.834, 4.325, 11.656], [9.825, 6.833, 2.881], [8.193, 11.416, 0.359], [10.363, 7.305, 6.444], [10.476, 0.299, 6.995], [5.823, 5.422, 11.957], [11.821, 11.647, 8.424], [8.576, 2.345, 12.884], [6.808, 8.081, 2.017], [7.149, 1.966, 8.073], [8.283, 8.444, 4.003], [11.535, 0.838, 13.858], [2.681, 2.69, 11.315], [4.528, 9.64, 7.349], [12.556, 8.625, 6.293], [7.134, 4.446, 8.624], [6.238, 7.785, 7.696], [4.654, 10.859, 9.559], [9.813, 3.535, 6.87], [12.475, 3.028, 13.225], [13.276, 11.811, 2.021], [13.572, 2.989, 2.178], [14.232, 13.827, 3.214], [11.801, 7.538, 13.429], [6.297, 2.237, 1.658], [10.679, 5.553, 4.764], [11.186, 13.149, 1.891], [4.096, 14.253, 6.92], [5.717, 5.531, 14.421], [11.849, 14.067, 4.082], [11.789, 2.232, 6.14], [2.647, 8.257, 8.081]], "Te": [[10.474, 3.801, 11.709], [8.254, 4.746, 2.559], [13.513, 9.117, 12.108], [2.349, 5.937, 13.12], [3.295, 4.091, 2.909], [6.89, 9.246, 10.955], [1.345, 9.039, 0.588], [1.932, 7.437, 5.667], [13.699, 0.777, 0.711], [13.882, 12.192, 14.135], [6.635, 6.77, 5.283], [8.336, 5.331, 14.495], [10.431, 11.295, 13.503], [9.324, 11.514, 2.767], [0.275, 12.573, 5.525], [13.506, 2.599, 9.225], [0.751, 10.047, 7.627], [5.775, 13.409, 3.421], [14.571, 4.996, 7.724], [1.85, 4.136, 5.41], [8.038, 6.69, 11.354], [10.789, 5.519, 8.304], [13.549, 6.32, 0.265], [13.015, 8.394, 3.726], [8.981, 14.614, 11.778], [7.827, 0.21, 0.946], [10.936, 1.813, 3.637], [3.725, 8.753, 3.834], [5.512, 10.293, 1.77], [2.898, 2.491, 8.724], [5.701, 2.071, 5.165], [3.352, 13.173, 9.182], [5.003, 12.832, 13.24], [12.579, 0.029, 10.504], [3.085, 0.001, 14.096], [6.328, 14.024, 11.133], [8.402, 8.805, 14.639], [2.64, 10.071, 11.186], [6.334, 2.779, 10.431], [13.251, 5.712, 4.218], [13.457, 7.189, 10.114], [0.339, 11.321, 10.067], [9.364, 12.226, 9.115], [0.955, 1.394, 5.596], [4.799, 5.515, 7.971], [11.383, 10.931, 5.918], [3.116, 12.43, 5.196], [6.515, 13.274, 7.147], [4.998, 2.954, 14.195], [1.344, 0.515, 11.999], [8.521, 9.652, 8.508], [2.425, 12.392, 1.983], [4.857, 8.811, 13.216], [1.419, 3.077, 1.098]]}}, "notes_on_the_results": {"why_null": "Values of hse06_gap_between_levels_at_gamma_ev that aren't known to be sound are left out. Values of youngs_modulus_gpa, bulk_modulus_gpa and shear_modulus_gpa that aren't known to be sound are left out."}, "run_times": ["melt and quench on a learned NEP in LAMMPS, and an anneal on PET-MAD-S 1.6, of which only 4 hot melts are used here, 6 runs (98 to 102 atoms): 725 to 747 s each on 4 vCPUs (Intel Xeon).", "r²SCAN+rVV10 dynamics in the DFT code, for one of a quench's four stages, 16 runs (98 to 102 atoms): 152 to 205 s each on one H100.", "r²SCAN+rVV10 relaxation, 4 runs (98 to 102 atoms): 85 to 304 s each on 8 vCPUs (AMD EPYC, Intel Xeon).", "r²SCAN optical spectrum and HSE06 levels in the DFT code, 4 runs (98 to 102 atoms): 131 to 187 s each on 16 vCPUs (AMD EPYC).", "r²SCAN+rVV10 elastic constants in the DFT code, with the ions' moves proposed by the learned potential PET-MAD-S 1.6, 4 runs (98 to 102 atoms): 182 to 337 s each on 16 vCPUs (AMD EPYC, Intel Xeon).", "r²SCAN response to a field in the DFT code, 3 runs (98 to 102 atoms): 24 to 36 s each on one H100.", "r²SCAN+rVV10 force constants in the DFT code, along moves proposed by the learned potential PET-MAD-S 1.6, 3 runs (98 to 102 atoms): 164 to 203 s each on 16 vCPUs (AMD EPYC, Intel Xeon)."]}